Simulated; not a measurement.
{"formula": "K3HTe", "space_group": "Pm-3m", "property": "Bader charges", "method": {"name": "r²SCAN+rVV10, with Bader's analysis of the density", "program": "our DFT code", "known_error": "In our tests on over 100 crystals, our DFT code's and VASP's mean charges of an element differed by 0.01 e in the median, and by about 0.3 e at most, in perchlorates, where our DFT code's match a calculation with all the electrons."}, "notes": ["A Bader charge is not an oxidation state: in a salt it's usually smaller, and in an alloy it also counts how the atoms share the space.", "Our own script averages the atoms' charges, and gives any maximum of the density on a bond between two like atoms of a non-metal or metalloid to those atoms.", "The values leave out spin–orbit coupling.", "The remaining notes are on the crystal's structure and ground state.", "The gap in r²SCAN+rVV10 is typically 20 to 30% too narrow, by our tests.", "With spin–orbit coupling a gap in r²SCAN+rVV10 is usually too narrow, so it needn't be nearer the real one than the gap without."], "structure": {"cell": {"a": 5.291}, "sites": [["K", "3c", 0, 0.5, 0.5], ["H", "1b", 0.5, 0.5, 0.5], ["Te", "1a", 0, 0, 0]], "relaxed_in": "r²SCAN+rVV10", "starting_structure": "a calculated one from the Alexandria database"}, "values": {"mean_charges_e": {"K": 0.77, "H": -0.76, "Te": -1.54}, "mean_basin_volumes_Å3": {"K": 22.7, "H": 15.6, "Te": 64.6}}, "ground_state": {"method": "r²SCAN+rVV10", "program": "our DFT code", "energy_above_hull_meV_per_atom": 0, "magnetic_order": "none"}, "run_times": {"this_property": ["Our DFT code, r²SCAN+rVV10 single point with Bader charges (5 atoms, 256 k-points): 6 s on 4 vCPUs (Intel Xeon)."]}}